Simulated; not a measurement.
{"formula": "Nb5RuPt4", "space_group": "P4/mmm", "property": "optical response and colour of a metal", "method": {"name": "r²SCAN", "program": "dft", "known_error": "In our tests on 21 metals, its reflectance near 633 nm missed the measured one by 4 percentage points in the median, but by 19 to 28 in copper, TiN and AuAl₂, and in an earlier test by 38 in VN."}, "notes": ["The spectrum is that of independent particles, without local fields or spin–orbit coupling. The free electrons' damping isn't calculated, but taken as 0.1 eV. The transitions between bands are smeared by 0.1 eV, and their lifetimes, which would smooth peaks and dips, are left out.", "A reflectance is a flat surface's at normal incidence, and the colour is that of its mirror reflection in daylight. They and ε are means over polarisations. The film is free-standing and has that mean ε, and the sunlight is AM1.5G. The sphere is far smaller than the wavelength, and a value for a range is a mean over photon energy.", "The lowest plasmon is taken as the first energy at which ε₁ rises through zero with an ε₂ under 2, or under 5 if that zero is sharp. The strongest peak of energy loss can lie far higher. Over 8 eV ε₁ often grazes zero, so the plasmon can be many eV wide, and another zero could have counted. Its energy hasn't been tested against measurement."], "structure": {"cell": {"a": 2.822, "c": 20.208}, "sites": [["Nb", "1a", 0, 0, 0], ["Nb", "2g", 0, 0, 0.2025], ["Nb", "2g", 0, 0, 0.4063], ["Ru", "1d", 0.5, 0.5, 0.5], ["Pt", "2h", 0.5, 0.5, 0.1013], ["Pt", "2h", 0.5, 0.5, 0.3025]], "relaxed_in": "r²SCAN", "starting_structure": "a calculated one from the Alexandria database"}, "values": {"unscreened_plasma_energy_of_free_electrons_eV": 5.75, "least_unscreened_plasma_energy_over_polarisations_eV": 3.98, "polarisation_of_plasmon_and_onset": "across c", "lowest_plasmon_eV": 13.19, "interband_onset_eV": null, "reflectance_percent": {"450 nm": 56, "550 nm": 63, "633 nm": 64, "650 nm": 64}, "permittivity_at_633_nm": {"ε1": -6.4, "ε2": 34}, "interband_ε2": {"0.5 eV": 95, "0.75 eV": 63, "1 eV": 37, "1.25 eV": 35, "1.5 eV": 35, "2 eV": 33, "3 eV": 19, "5 eV": 14}, "plasmonic_quality_−ε1/ε2_at_633_nm": 0.19, "colour_CIELAB": {"L*": 83, "a*": -1, "b*": 6, "C*": 6}, "sunlight_absorbed_by_an_opaque_piece_percent": 34, "daylight_through_a_10_nm_film_percent": 15, "width_of_hyperbolic_range_eV": 0.0, "absorption_of_a_small_sphere_in_water_um2_per_um3": {"400 to 700 nm": 11, "700 to 1350 nm": 3.9}, "mean_interband_ε2_from_800_to_2500_nm": 48}, "ground_state": {"method": "r²SCAN", "program": "dft", "energy_above_hull_meV_per_atom": 41, "magnetic_order": "none"}, "notes_on_the_results": {"notes": ["The free electrons' plasma energy is 5.75 eV (6.5 across c and 4.0 along c). The plasmon is given for light polarised across c, where the crystal conducts best. That polarisation's ε₁ first rises through zero at 1.38 eV, but with an ε₂ of 42 that is too damped to count as a plasmon. The lowest zero that is sharp, or has little loss, is the plasmon at 13.19 eV.", "For light polarised across c, the ε₂ of the transitions between bands is already over 1 at 0.3 eV, the lowest energy that is looked at, so no onset is given. A clear window, in which it stays under 1 just above the plasmon, is looked for only where the plasmon lies under 5 eV.", "At 633 nm, by axis, ε is −9.7 + 40i across c and 0.11 + 21i along c. Depending on the polarisation, it reflects 68% across c and 54% along c, a contrast of 14 points.", "The absorption of a small sphere of it in water has no strong, clear peak between 0.5 and 5 eV, but rises to 38 μm² per μm³ by 5 eV. The sphere's plasmon needs ε₁ near −3.5 and a small ε₂.", "From 1.78 eV to 5.03 eV, ε₁ is negative for one polarisation and positive for another, and that is the widest of several such stretches. But to count as hyperbolic it has to be larger in size than ε₂ in both, and no such range is 0.05 eV wide. Within that stretch it comes nearest at 4.68 eV, where ε is −5.6 + 12i across c and 3.5 + 15i along c."]}, "run_times": {"this_property": ["r²SCAN single point with independent-particle optics (10 atoms, 484 k-points, 242-point k-mesh for the optics, 179 bands, k·p interpolation between the k-points): 2.6 min on 4 vCPUs (AMD EPYC)."]}}